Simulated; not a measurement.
{"formula": "SrMgGe", "space_group": "Pnma", "property": "vacancy", "of": {"defect": "Ge vacancy", "charge": 0}, "method": {"name": "r²SCAN supercell, relaxed in a fixed cell", "program": "dft", "known_error": "In 25 pure metals the vacancy's energy was 0.3 eV from the measured one on average and up to 1.1 eV off, and five vacancies other than O's in compounds with a gap were 0.2 to 1.1 eV too low; no alloy or metallic compound was checked, and of magnetic compounds only two oxides, whose O vacancies were 0.3 and 0.9 eV too high."}, "notes": ["It is in a supercell of 72 atoms that repeats every 11.6 Å.", "In the compound the chemical potential of Ge is at most its element's, and wherever it is lower, the vacancy costs less by as much.", "Only the neutral defect was calculated, though in a crystal with a gap a charged one may cost less.", "The remaining notes are on the crystal's structure and ground state.", "A real form can lie above another if it is made at high pressure or temperature. DFT can also misrank two forms, as r²SCAN puts rutile above anatase, and hcp Co above bcc."], "caution": "The crystal's structure or ground state is in some doubt; see the notes after the results.", "structure": {"cell": {"a": 7.842, "b": 4.605, "c": 8.567}, "sites": [["Sr", "4c", 0.0151, 0.25, 0.1834], ["Mg", "4c", 0.1413, 0.25, 0.5629], ["Ge", "4c", 0.2803, 0.25, 0.8914]], "relaxed_in": "r²SCAN", "starting_structure": "a calculated one from the Materials Project"}, "values": {"formation_energy_with_its_atom_put_in_its_element_eV": 3.11, "the_same_with_no_atom_moved_eV": 3.21, "element_as": "Ge (space group Fd-3m)", "change_of_net_moment_muB": 1.9}, "ground_state": {"method": "r²SCAN", "program": "dft", "energy_above_hull_meV_per_atom": 11, "magnetic_order": "none"}, "notes_on_the_results": {"notes": ["Relaxing moves the nearest atoms: 4 Mg by 0.07 Å outwards on average; 5 Sr by 0.02 Å outwards on average.", "The crystal's gap in r²SCAN is 0.31 eV, and the vacancy leaves 2.0 electrons in it, about 0.2 eV above the valence band (from 0.0 to 0.7 eV in this cell). Electrons or holes crowd the band of so small a cell, and an estimate of that, 0.03 eV, has been taken off the energy. Even so, the vacancy's energy can lie 0.5 eV from a lone one's.", "A learned potential (PET-OMat) gave DFT its first guess, and found no other low minimum by pushing the atoms around this vacancy.", "The remaining notes are on the crystal's structure and ground state.", "The crystal lies 11 meV per atom above another structure of this formula, one built by analogy with a form of BaMgGe, in space group P4/nmm.", "In r²SCAN, a gap as narrow as this crystal's is often half the real one, or less."]}, "run_times": {"this_property": ["The learned potential PET-OMat, relaxations of a supercell with a vacancy (71 atoms, 1 defect position): 36 s on 16 vCPUs (AMD EPYC).", "r²SCAN relaxation in a fixed cell, 3 runs (8 k-points): from 37 s (71 atoms, 5 steps) to 74 s (71 atoms, spin-polarised, 4 steps) on 16 vCPUs, summing to 2.9 min.", "r²SCAN single point, 6 runs (71 atoms, spin-polarised): from 61 s (8 k-points) to 2.9 min (32 k-points) on 16 vCPUs, summing to 12 min.", "r²SCAN single point, 2 runs (12 atoms): 7 s (48 k-points) and 15 s (192 k-points) on 4 vCPUs (AMD EPYC).", "Together these used 4.0 vCPU-hours.", "Its runs, timed or not, include those on the perfect crystal, but not any shared ones behind its element's energy."]}}